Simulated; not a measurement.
{"series": "dissociative adsorption, as the reaction changes (crystal: AlAs; face: (110); cover of the other sites: none; at two bonded surface atoms (bare Al and bare As))", "what_changes": "the reaction", "about": "These values are gathered from the members' own records, and the series may have further members that aren't given here. A pair of members is compared in the methods that have both. The methods disagree on it if two put it in opposite orders, each by more than any stated margin, and it's otherwise too close to tell if one is within that margin. Signs are counted likewise. A percentage is null where the mean size is within the margin. Agreement between methods doesn't show that they're right.", "quantities": [{"quantity": "the barrier from the lowest earlier minimum on the surface to the saddle, in eV", "methods_and_checks": ["Plane-wave PAW DFT on slabs in the DFT code, with no zero-point terms. A learned potential proposed the structures, r²SCAN+rVV10 converged them, and any other method is a single point on those. This sort of step missed our check against measurements. Against 3 measured activation energies of hydrides' and HCl's sticking on Si(001) and Ge(001), with zero-point terms added and the lowest of our mechanisms for each, r²SCAN+rVV10 was off by 0.33 eV on average (98% of their mean size), and too low in each. On the same structures the error was 0.26 eV (77%) in HSE06-D3(BJ), 0.21 eV (62%) in rev-vdW-DF2, 0.19 eV (57%) in RPBE. An apparent activation energy of sticking is only a rough measure of the saddle's energy from the gas. RPBE has no dispersion term, so can put a state that dispersion binds, as it does a large adsorbed molecule, far too high. The methods' agreement is therefore also counted without it."], "members": [{"member": "Al(CH₃)₃(g) → Al(CH₃)₂* + CH₃*", "note": "In its lowest product a fragment is also bonded to a further atom of the surface, and other members may have missed such a form.", "r²SCAN+rVV10": 0.36, "HSE06-D3(BJ)": 0.32, "rev-vdW-DF2": 0.16, "RPBE": -0.05, "ωB97M-V": 0.22}, {"member": "AsH₂C(CH₃)₃(g) → AsHC(CH₃)₃* + H*", "note": "Its reaction energy is for the product in which AsHC(CH₃)₃ goes to the As atom and H to the Al atom, and its other values are for a path on which AsHC(CH₃)₃ goes to the Al atom and H to the As atom.", "r²SCAN+rVV10": 1.22, "HSE06-D3(BJ)": 1.29, "rev-vdW-DF2": 1.15, "RPBE": 1.15, "ωB97M-V": 1.56}, {"member": "AsH₂C(CH₃)₃(g) → AsH₂* + C(CH₃)₃*", "note": "No path was found."}, {"member": "AsH₃(g) → AsH₂* + H*", "note": "Its own record lists a doubt.", "r²SCAN+rVV10": 1.11, "HSE06-D3(BJ)": 1.2, "rev-vdW-DF2": 0.99, "RPBE": 1.01, "ωB97M-V": 1.44}, {"member": "CBr₄(g) → CBr₃* + Br*", "note": "No path was found."}, {"member": "Ga(CH₃)₃(g) → Ga(CH₃)₂* + CH₃*", "note": "A path with no barrier was found."}, {"member": "Ga(C₂H₅)₃(g) → Ga(C₂H₅)₂* + C₂H₅*", "note": "Its own record lists a doubt. In its lowest product a fragment is also bonded to a further atom of the surface, and other members may have missed such a form.", "r²SCAN+rVV10": 0.23, "HSE06-D3(BJ)": 0.3, "rev-vdW-DF2": 0.21, "RPBE": -0.07, "ωB97M-V": 0.22}, {"member": "In(CH₃)₃(g) → In(CH₃)₂* + CH₃*", "note": "A path with no barrier was found."}, {"member": "Mg(C₅H₅)₂(g) → MgC₅H₅* + C₅H₅*", "note": "Only a part of the step has a saddle."}, {"member": "PH₃(g) → PH₂* + H*", "r²SCAN+rVV10": 1.38, "HSE06-D3(BJ)": 1.44, "rev-vdW-DF2": 1.33, "RPBE": 1.33, "ωB97M-V": 1.68}, {"member": "Zn(CH₃)₂(g) → ZnCH₃* + CH₃*", "note": "A path with no barrier was found."}], "agreement": {"margin": 0.03, "all methods but RPBE": {"on_each_member's_sign": {"agree": 5, "disagree": 0}, "on_each_pair's_order": {"agree": 9, "disagree": 1}}, "all methods": {"on_each_member's_sign": {"agree": 3, "disagree": 2}, "on_each_pair's_order": {"agree": 9, "disagree": 1}}, "HSE06-D3(BJ) against r²SCAN+rVV10": {"on_each_member's_sign": {"agree": 5, "disagree": 0}, "on_each_pair's_order": {"agree": 9, "disagree": 0, "too_close_to_tell": 1}, "mean_difference": 0.05, "mean_absolute_difference_as_percent_of_the_mean_size": 7.7, "mean_absolute_difference_in_changes_between_members_as_percent_of_their_mean_size": 8.5}, "rev-vdW-DF2 against r²SCAN+rVV10": {"on_each_member's_sign": {"agree": 5, "disagree": 0}, "on_each_pair's_order": {"agree": 9, "disagree": 1}, "mean_difference": -0.092, "mean_absolute_difference_as_percent_of_the_mean_size": 10.7, "mean_absolute_difference_in_changes_between_members_as_percent_of_their_mean_size": 13.6}, "ωB97M-V against r²SCAN+rVV10": {"on_each_member's_sign": {"agree": 5, "disagree": 0}, "on_each_pair's_order": {"agree": 9, "disagree": 0, "too_close_to_tell": 1}, "mean_difference": 0.164, "mean_absolute_difference_as_percent_of_the_mean_size": 26.0, "mean_absolute_difference_in_changes_between_members_as_percent_of_their_mean_size": 41.1}, "RPBE against r²SCAN+rVV10": {"on_each_member's_sign": {"agree": 3, "disagree": 2}, "on_each_pair's_order": {"agree": 9, "disagree": 0, "too_close_to_tell": 1}, "mean_difference": -0.186, "mean_absolute_difference_as_percent_of_the_mean_size": 21.6, "mean_absolute_difference_in_changes_between_members_as_percent_of_their_mean_size": 30.1}}}, {"quantity": "the largest rise on the whole way from the reactants to the products, any desorption included, in eV", "methods_and_checks": ["Plane-wave PAW DFT on slabs in the DFT code, with no zero-point terms. A learned potential proposed the structures, r²SCAN+rVV10 converged them, and any other method is a single point on those. This sort of step missed our check against measurements. Against 3 measured activation energies of hydrides' and HCl's sticking on Si(001) and Ge(001), with zero-point terms added and the lowest of our mechanisms for each, r²SCAN+rVV10 was off by 0.33 eV on average (98% of their mean size), and too low in each. On the same structures the error was 0.26 eV (77%) in HSE06-D3(BJ), 0.21 eV (62%) in rev-vdW-DF2, 0.19 eV (57%) in RPBE. An apparent activation energy of sticking is only a rough measure of the saddle's energy from the gas. RPBE has no dispersion term, so can put a state that dispersion binds, as it does a large adsorbed molecule, far too high. The methods' agreement is therefore also counted without it."], "members": [{"member": "Al(CH₃)₃(g) → Al(CH₃)₂* + CH₃*", "note": "In its lowest product a fragment is also bonded to a further atom of the surface, and other members may have missed such a form.", "r²SCAN+rVV10": 0.36, "HSE06-D3(BJ)": 0.32, "rev-vdW-DF2": 0.16, "RPBE": 0.03, "ωB97M-V": 0.22}, {"member": "AsH₂C(CH₃)₃(g) → AsHC(CH₃)₃* + H*", "note": "Its reaction energy is for the product in which AsHC(CH₃)₃ goes to the As atom and H to the Al atom, and its other values are for a path on which AsHC(CH₃)₃ goes to the Al atom and H to the As atom.", "r²SCAN+rVV10": 1.22, "HSE06-D3(BJ)": 1.29, "rev-vdW-DF2": 1.15, "RPBE": 1.15, "ωB97M-V": 1.56}, {"member": "AsH₂C(CH₃)₃(g) → AsH₂* + C(CH₃)₃*", "note": "No path was found."}, {"member": "AsH₃(g) → AsH₂* + H*", "note": "Its own record lists a doubt.", "r²SCAN+rVV10": 1.11, "HSE06-D3(BJ)": 1.2, "rev-vdW-DF2": 0.99, "RPBE": 1.01, "ωB97M-V": 1.44}, {"member": "CBr₄(g) → CBr₃* + Br*", "note": "No path was found."}, {"member": "Ga(CH₃)₃(g) → Ga(CH₃)₂* + CH₃*", "note": "No saddle was found. Its own record lists a doubt.", "r²SCAN+rVV10": 0.0}, {"member": "Ga(C₂H₅)₃(g) → Ga(C₂H₅)₂* + C₂H₅*", "note": "Its own record lists a doubt. In its lowest product a fragment is also bonded to a further atom of the surface, and other members may have missed such a form.", "r²SCAN+rVV10": 0.23, "HSE06-D3(BJ)": 0.3, "rev-vdW-DF2": 0.22, "RPBE": 0.04, "ωB97M-V": 0.22}, {"member": "In(CH₃)₃(g) → In(CH₃)₂* + CH₃*", "note": "No saddle was found. Its own record lists a doubt.", "r²SCAN+rVV10": 0.0}, {"member": "Mg(C₅H₅)₂(g) → MgC₅H₅* + C₅H₅*", "note": "Only a part of the step has a saddle."}, {"member": "PH₃(g) → PH₂* + H*", "r²SCAN+rVV10": 1.38, "HSE06-D3(BJ)": 1.44, "rev-vdW-DF2": 1.33, "RPBE": 1.33, "ωB97M-V": 1.68}, {"member": "Zn(CH₃)₂(g) → ZnCH₃* + CH₃*", "note": "A path with no barrier was found. The rise from the adsorbed complex is unknown."}], "agreement": {"margin": 0.03, "all methods but RPBE": {"on_each_member's_sign": {"agree": 5, "disagree": 0}, "on_each_pair's_order": {"agree": 9, "disagree": 1}}, "all methods": {"on_each_member's_sign": {"agree": 4, "disagree": 0, "too_close_to_tell": 1}, "on_each_pair's_order": {"agree": 9, "disagree": 1}}, "HSE06-D3(BJ) against r²SCAN+rVV10": {"on_each_member's_sign": {"agree": 5, "disagree": 0}, "on_each_pair's_order": {"agree": 9, "disagree": 0, "too_close_to_tell": 1}, "mean_difference": 0.05, "mean_absolute_difference_as_percent_of_the_mean_size": 7.7, "mean_absolute_difference_in_changes_between_members_as_percent_of_their_mean_size": 8.5}, "rev-vdW-DF2 against r²SCAN+rVV10": {"on_each_member's_sign": {"agree": 5, "disagree": 0}, "on_each_pair's_order": {"agree": 9, "disagree": 1}, "mean_difference": -0.09, "mean_absolute_difference_as_percent_of_the_mean_size": 10.5, "mean_absolute_difference_in_changes_between_members_as_percent_of_their_mean_size": 14.2}, "ωB97M-V against r²SCAN+rVV10": {"on_each_member's_sign": {"agree": 5, "disagree": 0}, "on_each_pair's_order": {"agree": 9, "disagree": 0, "too_close_to_tell": 1}, "mean_difference": 0.164, "mean_absolute_difference_as_percent_of_the_mean_size": 26.0, "mean_absolute_difference_in_changes_between_members_as_percent_of_their_mean_size": 41.1}, "RPBE against r²SCAN+rVV10": {"on_each_member's_sign": {"agree": 4, "disagree": 0, "too_close_to_tell": 1}, "on_each_pair's_order": {"agree": 9, "disagree": 0, "too_close_to_tell": 1}, "mean_difference": -0.148, "mean_absolute_difference_as_percent_of_the_mean_size": 17.2, "mean_absolute_difference_in_changes_between_members_as_percent_of_their_mean_size": 21.5}}}, {"quantity": "the saddle's energy from the gas, in eV", "methods_and_checks": ["Plane-wave PAW DFT on slabs in the DFT code, with no zero-point terms. A learned potential proposed the structures, r²SCAN+rVV10 converged them, and any other method is a single point on those. This sort of step missed our check against measurements. Against 3 measured activation energies of hydrides' and HCl's sticking on Si(001) and Ge(001), with zero-point terms added and the lowest of our mechanisms for each, r²SCAN+rVV10 was off by 0.33 eV on average (98% of their mean size), and too low in each. On the same structures the error was 0.26 eV (77%) in HSE06-D3(BJ), 0.21 eV (62%) in rev-vdW-DF2, 0.19 eV (57%) in RPBE. An apparent activation energy of sticking is only a rough measure of the saddle's energy from the gas. RPBE has no dispersion term, so can put a state that dispersion binds, as it does a large adsorbed molecule, far too high. The methods' agreement is therefore also counted without it."], "members": [{"member": "Al(CH₃)₃(g) → Al(CH₃)₂* + CH₃*", "note": "In its lowest product a fragment is also bonded to a further atom of the surface, and other members may have missed such a form.", "r²SCAN+rVV10": -1.32, "HSE06-D3(BJ)": -1.5, "rev-vdW-DF2": -1.12, "RPBE": -0.35, "ωB97M-V": -1.38}, {"member": "AsH₂C(CH₃)₃(g) → AsHC(CH₃)₃* + H*", "note": "Its reaction energy is for the product in which AsHC(CH₃)₃ goes to the As atom and H to the Al atom, and its other values are for a path on which AsHC(CH₃)₃ goes to the Al atom and H to the As atom.", "r²SCAN+rVV10": 0.05, "HSE06-D3(BJ)": -0.12, "rev-vdW-DF2": 0.15, "RPBE": 0.86, "ωB97M-V": 0.35}, {"member": "AsH₂C(CH₃)₃(g) → AsH₂* + C(CH₃)₃*", "note": "No path was found."}, {"member": "AsH₃(g) → AsH₂* + H*", "note": "Its own record lists a doubt.", "r²SCAN+rVV10": 0.29, "HSE06-D3(BJ)": 0.19, "rev-vdW-DF2": 0.32, "RPBE": 0.78, "ωB97M-V": 0.61}, {"member": "CBr₄(g) → CBr₃* + Br*", "note": "No path was found."}, {"member": "Ga(CH₃)₃(g) → Ga(CH₃)₂* + CH₃*", "note": "A path with no barrier was found."}, {"member": "Ga(C₂H₅)₃(g) → Ga(C₂H₅)₂* + C₂H₅*", "note": "Its own record lists a doubt. In its lowest product a fragment is also bonded to a further atom of the surface, and other members may have missed such a form.", "r²SCAN+rVV10": -1.34, "HSE06-D3(BJ)": -1.52, "rev-vdW-DF2": -1.13, "RPBE": -0.02, "ωB97M-V": -1.35}, {"member": "In(CH₃)₃(g) → In(CH₃)₂* + CH₃*", "note": "A path with no barrier was found."}, {"member": "Mg(C₅H₅)₂(g) → MgC₅H₅* + C₅H₅*", "note": "Only a part of the step has a saddle."}, {"member": "PH₃(g) → PH₂* + H*", "r²SCAN+rVV10": 0.37, "HSE06-D3(BJ)": 0.29, "rev-vdW-DF2": 0.45, "RPBE": 0.89, "ωB97M-V": 0.71}, {"member": "Zn(CH₃)₂(g) → ZnCH₃* + CH₃*", "note": "A path with no barrier was found."}], "agreement": {"margin": 0.03, "all methods but RPBE": {"on_each_member's_sign": {"agree": 4, "disagree": 1}, "on_each_pair's_order": {"agree": 9, "disagree": 0, "too_close_to_tell": 1}}, "all methods": {"on_each_member's_sign": {"agree": 3, "disagree": 1, "too_close_to_tell": 1}, "on_each_pair's_order": {"agree": 7, "disagree": 1, "too_close_to_tell": 2}}, "HSE06-D3(BJ) against r²SCAN+rVV10": {"on_each_member's_sign": {"agree": 4, "disagree": 1}, "on_each_pair's_order": {"agree": 9, "disagree": 0, "too_close_to_tell": 1}, "mean_difference": -0.142, "mean_absolute_difference_as_percent_of_the_mean_size": 21.1, "mean_absolute_difference_in_changes_between_members_as_percent_of_their_mean_size": 5.6}, "rev-vdW-DF2 against r²SCAN+rVV10": {"on_each_member's_sign": {"agree": 5, "disagree": 0}, "on_each_pair's_order": {"agree": 9, "disagree": 0, "too_close_to_tell": 1}, "mean_difference": 0.124, "mean_absolute_difference_as_percent_of_the_mean_size": 18.4, "mean_absolute_difference_in_changes_between_members_as_percent_of_their_mean_size": 9.5}, "ωB97M-V against r²SCAN+rVV10": {"on_each_member's_sign": {"agree": 5, "disagree": 0}, "on_each_pair's_order": {"agree": 9, "disagree": 0, "too_close_to_tell": 1}, "mean_difference": 0.178, "mean_absolute_difference_as_percent_of_the_mean_size": 30.6, "mean_absolute_difference_in_changes_between_members_as_percent_of_their_mean_size": 22.5}, "RPBE against r²SCAN+rVV10": {"on_each_member's_sign": {"agree": 4, "disagree": 0, "too_close_to_tell": 1}, "on_each_pair's_order": {"agree": 7, "disagree": 1, "too_close_to_tell": 2}, "mean_difference": 0.822, "mean_absolute_difference_as_percent_of_the_mean_size": 122.0, "mean_absolute_difference_in_changes_between_members_as_percent_of_their_mean_size": 41.9}}}, {"quantity": "the adsorption energy, in eV", "methods_and_checks": ["Plane-wave PAW DFT on slabs in the DFT code, with no zero-point terms. A learned potential proposed the structures, r²SCAN+rVV10 converged them, and any other method is a single point on those. This sort of step missed our check against measurements. Against 3 measured activation energies of hydrides' and HCl's sticking on Si(001) and Ge(001), with zero-point terms added and the lowest of our mechanisms for each, r²SCAN+rVV10 was off by 0.33 eV on average (98% of their mean size), and too low in each. On the same structures the error was 0.26 eV (77%) in HSE06-D3(BJ), 0.21 eV (62%) in rev-vdW-DF2, 0.19 eV (57%) in RPBE. An apparent activation energy of sticking is only a rough measure of the saddle's energy from the gas. RPBE has no dispersion term, so can put a state that dispersion binds, as it does a large adsorbed molecule, far too high. The methods' agreement is therefore also counted without it."], "members": [{"member": "Al(CH₃)₃(g) → Al(CH₃)₂* + CH₃*", "note": "In its lowest product a fragment is also bonded to a further atom of the surface, and other members may have missed such a form.", "r²SCAN+rVV10": -1.68, "HSE06-D3(BJ)": -1.82, "rev-vdW-DF2": -1.28, "RPBE": -0.31, "ωB97M-V": -1.6}, {"member": "AsH₂C(CH₃)₃(g) → AsHC(CH₃)₃* + H*", "note": "Its reaction energy is for the product in which AsHC(CH₃)₃ goes to the As atom and H to the Al atom, and its other values are for a path on which AsHC(CH₃)₃ goes to the Al atom and H to the As atom.", "r²SCAN+rVV10": -1.17, "HSE06-D3(BJ)": -1.42, "rev-vdW-DF2": -1.0, "RPBE": -0.29, "ωB97M-V": -1.21}, {"member": "AsH₂C(CH₃)₃(g) → AsH₂* + C(CH₃)₃*", "r²SCAN+rVV10": -1.17, "HSE06-D3(BJ)": -1.42, "rev-vdW-DF2": -1.0, "RPBE": -0.31, "ωB97M-V": -1.21}, {"member": "AsH₃(g) → AsH₂* + H*", "note": "Its own record lists a doubt.", "r²SCAN+rVV10": -0.82, "HSE06-D3(BJ)": -1.01, "rev-vdW-DF2": -0.67, "RPBE": -0.23, "ωB97M-V": -0.83}, {"member": "CBr₄(g) → CBr₃* + Br*", "r²SCAN+rVV10": -0.76, "HSE06-D3(BJ)": -0.96, "rev-vdW-DF2": -0.69, "RPBE": 0.31}, {"member": "Ga(C₂H₅)₃(g) → Ga(C₂H₅)₂* + C₂H₅*", "note": "Its own record lists a doubt. In its lowest product a fragment is also bonded to a further atom of the surface, and other members may have missed such a form.", "r²SCAN+rVV10": -1.57, "HSE06-D3(BJ)": -1.82, "rev-vdW-DF2": -1.33, "RPBE": 0.04, "ωB97M-V": -1.57}, {"member": "Mg(C₅H₅)₂(g) → MgC₅H₅* + C₅H₅*", "note": "In its lowest product a fragment is also bonded to a further atom of the surface, and other members may have missed such a form.", "r²SCAN+rVV10": -1.18, "HSE06-D3(BJ)": -1.47, "rev-vdW-DF2": -1.07, "RPBE": 0.09, "ωB97M-V": -1.27}, {"member": "PH₃(g) → PH₂* + H*", "r²SCAN+rVV10": -1.01, "HSE06-D3(BJ)": -1.16, "rev-vdW-DF2": -0.88, "RPBE": -0.44, "ωB97M-V": -0.97}, {"member": "Zn(CH₃)₂(g) → ZnCH₃* + CH₃*", "r²SCAN+rVV10": -1.44, "HSE06-D3(BJ)": -1.61, "rev-vdW-DF2": -1.0, "RPBE": -0.04, "ωB97M-V": -1.39}], "agreement": {"margin": 0.03, "all methods but RPBE": {"on_each_member's_sign": {"agree": 9, "disagree": 0}, "on_each_pair's_order": {"agree": 28, "disagree": 2, "too_close_to_tell": 6}}, "all methods": {"on_each_member's_sign": {"agree": 6, "disagree": 3}, "on_each_pair's_order": {"agree": 14, "disagree": 18, "too_close_to_tell": 4}}, "HSE06-D3(BJ) against r²SCAN+rVV10": {"on_each_member's_sign": {"agree": 9, "disagree": 0}, "on_each_pair's_order": {"agree": 32, "disagree": 0, "too_close_to_tell": 4}, "mean_difference": -0.21, "mean_absolute_difference_as_percent_of_the_mean_size": 17.5, "mean_absolute_difference_in_changes_between_members_as_percent_of_their_mean_size": 16.5}, "rev-vdW-DF2 against r²SCAN+rVV10": {"on_each_member's_sign": {"agree": 9, "disagree": 0}, "on_each_pair's_order": {"agree": 28, "disagree": 2, "too_close_to_tell": 6}, "mean_difference": 0.209, "mean_absolute_difference_as_percent_of_the_mean_size": 17.4, "mean_absolute_difference_in_changes_between_members_as_percent_of_their_mean_size": 38.1}, "ωB97M-V against r²SCAN+rVV10": {"on_each_member's_sign": {"agree": 8, "disagree": 0}, "on_each_pair's_order": {"agree": 24, "disagree": 0, "too_close_to_tell": 4}, "mean_difference": -0.00125, "mean_absolute_difference_as_percent_of_the_mean_size": 3.5, "mean_absolute_difference_in_changes_between_members_as_percent_of_their_mean_size": 19.6}, "RPBE against r²SCAN+rVV10": {"on_each_member's_sign": {"agree": 6, "disagree": 3}, "on_each_pair's_order": {"agree": 17, "disagree": 14, "too_close_to_tell": 5}, "mean_difference": 1.07, "mean_absolute_difference_as_percent_of_the_mean_size": 89.1, "mean_absolute_difference_in_changes_between_members_as_percent_of_their_mean_size": 117.6}}}, {"quantity": "the reaction energy, in eV", "methods_and_checks": ["Plane-wave PAW DFT on slabs in the DFT code, with no zero-point terms. A learned potential proposed the structures, r²SCAN+rVV10 converged them, and any other method is a single point on those. This sort of step missed our check against measurements. Against 3 measured activation energies of hydrides' and HCl's sticking on Si(001) and Ge(001), with zero-point terms added and the lowest of our mechanisms for each, r²SCAN+rVV10 was off by 0.33 eV on average (98% of their mean size), and too low in each. On the same structures the error was 0.26 eV (77%) in HSE06-D3(BJ), 0.21 eV (62%) in rev-vdW-DF2, 0.19 eV (57%) in RPBE. An apparent activation energy of sticking is only a rough measure of the saddle's energy from the gas. RPBE has no dispersion term, so can put a state that dispersion binds, as it does a large adsorbed molecule, far too high. The methods' agreement is therefore also counted without it."], "members": [{"member": "Al(CH₃)₃(g) → Al(CH₃)₂* + CH₃*", "note": "In its lowest product a fragment is also bonded to a further atom of the surface, and other members may have missed such a form.", "r²SCAN+rVV10": -1.83, "HSE06-D3(BJ)": -2.06, "rev-vdW-DF2": -1.55, "RPBE": -0.68, "ωB97M-V": -1.81}, {"member": "AsH₂C(CH₃)₃(g) → AsHC(CH₃)₃* + H*", "note": "Its reaction energy is for the product in which AsHC(CH₃)₃ goes to the As atom and H to the Al atom, and its other values are for a path on which AsHC(CH₃)₃ goes to the Al atom and H to the As atom.", "r²SCAN+rVV10": -1.07, "HSE06-D3(BJ)": -1.33, "rev-vdW-DF2": -1.01, "RPBE": -0.14, "ωB97M-V": -1.11}, {"member": "AsH₂C(CH₃)₃(g) → AsH₂* + C(CH₃)₃*", "r²SCAN+rVV10": -1.04, "HSE06-D3(BJ)": -1.37, "rev-vdW-DF2": -0.91, "RPBE": 0.2, "ωB97M-V": -1.14}, {"member": "AsH₃(g) → AsH₂* + H*", "note": "Its own record lists a doubt.", "r²SCAN+rVV10": -0.82, "HSE06-D3(BJ)": -1.01, "rev-vdW-DF2": -0.71, "RPBE": -0.28, "ωB97M-V": -0.84}, {"member": "CBr₄(g) → CBr₃* + Br*", "r²SCAN+rVV10": -2.76, "HSE06-D3(BJ)": -3.04, "rev-vdW-DF2": -2.55, "RPBE": -1.31, "ωB97M-V": -2.77}, {"member": "Ga(CH₃)₃(g) → Ga(CH₃)₂* + CH₃*", "note": "Its own record lists a doubt.", "r²SCAN+rVV10": -1.66, "HSE06-D3(BJ)": -1.9, "rev-vdW-DF2": -1.47, "RPBE": -0.42, "ωB97M-V": -1.76}, {"member": "Ga(C₂H₅)₃(g) → Ga(C₂H₅)₂* + C₂H₅*", "note": "Its own record lists a doubt. In its lowest product a fragment is also bonded to a further atom of the surface, and other members may have missed such a form.", "r²SCAN+rVV10": -2.07, "HSE06-D3(BJ)": -2.34, "rev-vdW-DF2": -1.82, "RPBE": -0.53, "ωB97M-V": -2.09}, {"member": "In(CH₃)₃(g) → In(CH₃)₂* + CH₃*", "note": "Its own record lists a doubt.", "r²SCAN+rVV10": -2.07, "HSE06-D3(BJ)": -2.32, "rev-vdW-DF2": -1.83, "RPBE": -0.72, "ωB97M-V": -2.15}, {"member": "Mg(C₅H₅)₂(g) → MgC₅H₅* + C₅H₅*", "note": "In its lowest product a fragment is also bonded to a further atom of the surface, and other members may have missed such a form.", "r²SCAN+rVV10": -1.14, "HSE06-D3(BJ)": -1.58, "rev-vdW-DF2": -0.97, "RPBE": 0.38, "ωB97M-V": -1.24}, {"member": "PH₃(g) → PH₂* + H*", "r²SCAN+rVV10": -0.66, "HSE06-D3(BJ)": -0.81, "rev-vdW-DF2": -0.55, "RPBE": -0.13, "ωB97M-V": -0.64}, {"member": "Zn(CH₃)₂(g) → ZnCH₃* + CH₃*", "r²SCAN+rVV10": -1.64, "HSE06-D3(BJ)": -1.84, "rev-vdW-DF2": -1.4, "RPBE": -0.64, "ωB97M-V": -1.7}], "agreement": {"margin": 0.03, "all methods but RPBE": {"on_each_member's_sign": {"agree": 11, "disagree": 0}, "on_each_pair's_order": {"agree": 51, "disagree": 2, "too_close_to_tell": 2}}, "all methods": {"on_each_member's_sign": {"agree": 9, "disagree": 2}, "on_each_pair's_order": {"agree": 42, "disagree": 11, "too_close_to_tell": 2}}, "HSE06-D3(BJ) against r²SCAN+rVV10": {"on_each_member's_sign": {"agree": 11, "disagree": 0}, "on_each_pair's_order": {"agree": 52, "disagree": 0, "too_close_to_tell": 3}, "mean_difference": -0.258, "mean_absolute_difference_as_percent_of_the_mean_size": 16.9, "mean_absolute_difference_in_changes_between_members_as_percent_of_their_mean_size": 11.4}, "rev-vdW-DF2 against r²SCAN+rVV10": {"on_each_member's_sign": {"agree": 11, "disagree": 0}, "on_each_pair's_order": {"agree": 51, "disagree": 1, "too_close_to_tell": 3}, "mean_difference": 0.181, "mean_absolute_difference_as_percent_of_the_mean_size": 11.9, "mean_absolute_difference_in_changes_between_members_as_percent_of_their_mean_size": 11.2}, "ωB97M-V against r²SCAN+rVV10": {"on_each_member's_sign": {"agree": 11, "disagree": 0}, "on_each_pair's_order": {"agree": 52, "disagree": 0, "too_close_to_tell": 3}, "mean_difference": -0.0445, "mean_absolute_difference_as_percent_of_the_mean_size": 3.4, "mean_absolute_difference_in_changes_between_members_as_percent_of_their_mean_size": 7.3}, "RPBE against r²SCAN+rVV10": {"on_each_member's_sign": {"agree": 9, "disagree": 2}, "on_each_pair's_order": {"agree": 42, "disagree": 9, "too_close_to_tell": 4}, "mean_difference": 1.14, "mean_absolute_difference_as_percent_of_the_mean_size": 74.5, "mean_absolute_difference_in_changes_between_members_as_percent_of_their_mean_size": 54.9}}}]}